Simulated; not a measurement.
{"formula": "BaAcAgS3", "space_group": "Cmcm", "property": "refractive index and optical absorption", "method": {"name": "r²SCAN+rVV10 by independent particles, moved to HSE06's gap, without excitons, local fields, phonons or spin–orbit coupling", "program": "dft", "known_error": "In our tests on 54 crystals with direct gaps over 1.2 eV, it missed the refractive index measured below the gap by 3% on average, while Abbe numbers were about a quarter too high, and absorption near the edge was often only half the measured."}, "notes": ["The onsets share the error of HSE06's gap. In our tests on 80 compounds of Cu or Ag, HSE06 missed the measured gap by 0.35 eV on average, and was usually too narrow.", "Coordinates of k are in the reciprocal axes of the conventional cell.", "The remaining notes are on the crystal's structure and ground state.", "r²SCAN+rVV10 puts Cu's and Ag's filled d levels too high, so such a compound's gap is typically 0.6 to 1.1 eV too narrow, and can close."], "values": {"refractive_index_at_long_wavelengths": 2.35, "electronic_permittivity": 5.51, "refractive_index_at_589_nm": 2.47, "refractive_index_at_589_nm_by_polarisation": {"along a": 2.51, "along b": 2.44, "along c": 2.45}, "birefringence_at_long_wavelengths": 0.059, "birefringence_at_589_nm": 0.068, "abbe_number": 14, "onset_of_direct_absorption_at_1_per_μm_eV": 3.35, "onset_above_band_gap_eV": 0.48, "onset_of_direct_absorption_at_10_per_μm_eV": 3.81, "direct_absorption_at_589_nm_per_μm": 0, "efficiency_of_an_ideal_solar_cell_0.5_μm_thick_by_direct_absorption_percent": 1.9}, "structure": {"cell": {"a": 4.309, "b": 13.685, "c": 11.079}, "sites": [["Ag", "4c", 0, 0.4724, 0.25], ["Ba", "4c", 0, 0.7483, 0.25], ["Ac", "4a", 0, 0, 0], ["S", "4c", 0, 0.0808, 0.25], ["S", "8f", 0, 0.3585, 0.069]], "relaxed_in": "r²SCAN+rVV10", "starting_structure": "a calculated one from the Alexandria database"}, "ground_state": {"method": "r²SCAN+rVV10", "program": "dft", "energy_above_hull_meV_per_atom": 9, "magnetic_order": "none"}, "notes_on_the_results": {"notes": ["Every transition is moved up by 0.56 eV, which makes the least direct gap 3.14 eV, as in HSE06. The band gap in HSE06 is 2.87 eV, and without phonons nothing is absorbed between the two.", "The transition across r²SCAN+rVV10's least direct gap, at a point near k = (0, 0.83, 0), is weak: its Kane energy 2|p|²/m is 0.04 eV, as a mean over polarisations (0.00 along a, 0.00 along b and 0.12 along c). The first transition at that point whose mean Kane energy is 1 eV or more lies 0.87 eV higher.", "Some polarisation reaches 1 per μm at 3.33 eV, and at 3.41 eV all of them do, a spread of 0.09 eV. By axis, it is first reached at 3.37 eV along a, 3.33 eV along b and 3.41 eV along c.", "Up to 10 eV, the mean ε₂, smoothed by 0.1 eV, has peaks of 8.5 at 4.9 eV and 7.2 at 6.6 eV.", "Sunlight (AM1.5G) offers 2.6 mA/cm² above the band gap of 2.87 eV, of which a film 500 nm thick on a mirror, with no reflection at its front, absorbs 0.8 by direct transitions. With only the radiative loss of a perfect absorber with that gap, a film's efficiency would be 1.9%."]}, "run_times": {"this_property": ["HSE06 single point with band energies (12 atoms, 48 k-points, bands at 2 k-points): 30 s on 32 vCPUs (Intel Xeon).", "r²SCAN+rVV10 single point with independent-particle optics, 2 runs (12 atoms, 81 k-points): 1.7 min (1 k-point for the optics, 60 empty bands) and 22 min (93 empty bands, k·p interpolation between the k-points) on 4 vCPUs (Intel Xeon).", "Together these used 1.8 vCPU-hours."]}}